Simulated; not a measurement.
{"material": "amorphous LuYO₃ on 4H-SiC", "family": "amorphous insulators on GaN and silicon carbide", "design": {"channel": "4H-SiC", "host": "Y", "guest": "Lu", "share": 0.5, "nitrogen": 0}, "what": "one periodic stack of amorphous LuYO₃ and 4H-SiC(0001), with two interfaces", "formula": "Lu18Y18C120H24O66Si120", "method": "Quenched from the melt with the learned potential PET-MAD, and partly relaxed in r²SCAN with the channel's inner planes held. The barriers use this stack's line-up, HSE06 edges for the channel, and dielectric-dependent PBE0 edges for the vibrating glass. The channel is two mirrored halves, whose backs are capped with hydrogen and face each other across a gap.", "check_against_measurements": {"summary": "Barriers for holes were compared with 18 photoemission values from three groups, mostly of simple oxides on GaN. A change of insulator within one group's values was 0.63 eV off, against 1.03 eV for predicting no change, but among the metal oxides alone it was hardly better than predicting no change. Barriers for electrons failed the same check (1.6 eV off, no better than no change), and oxynitrides, the interface's own dipole and the other properties are unchecked.", "properties": {"barrier for holes": {"bar": "missed, with an error in a change of 0.63 eV, where 0.5 was allowed and predicting no change gives 1.03", "least_change_taken_as_resolved": "0.65 eV"}}, "failed": {"barrier for electrons": "an error in a change of 1.63 eV, against a bar of 0.50 and 1.60 for predicting no change"}}, "known_limit": "Against 12 measured cases on GaN and SiC, ten of this method's conduction edges were within about 0.8 eV, as often high as low. MgO's was about 3 eV too low, and that of an oxide of Al and Ti 1.5 eV too high. So a change in the barrier for electrons between insulators was no better than predicting none.", "caveats": ["By our own rule, a cell is partly crystallised if its cations' strongest Bragg peak is over half a perfect crystal's. Glassy ones have 0.15 to 0.4 of it, and some lie between.", "The hybrid's gaps of these glasses can miss those of real films by about 2 eV either way. Silica's is 9.9 eV against a measured 8.9 (Afanas'ev and Stesmans, 2000), and MgO's barriers on GaN are 2.3 eV for holes and 0.1 for electrons, against a measured 1.2 and 2.8 (Supardan and colleagues, 2019)."], "quench_ps": 13.8, "partly_crystallised": false, "strongest_bragg_peak_of_the_cations": 0.409, "barriers_ev": {"electrons": 0.644, "holes": 1.879}, "r2scan_gap_at_one_k_point_ev": 1.055, "largest_force_left_ev_angstrom": 0.07, "structure_from_learned_potential": {"lattice_angstrom": [[9.228, 5.328, 0.0], [-9.228, 5.328, 0.0], [0.0, 0.0, 44.884]], "sites_fractional": [["Si", 0.005, 0.5012, 0.6125], ["Si", 0.1691, 0.8358, 0.61], ["Si", 0.9986, 0.9968, 0.6106], ["Si", 0.1717, 0.3329, 0.6114], ["Si", 0.3358, 0.6679, 0.6097], ["Si", 0.3336, 0.1662, 0.6114], ["Si", 0.5035, 0.5015, 0.6117], ["Si", 0.6661, 0.8358, 0.6121], ["Si", 0.4975, 0.0009, 0.6102], ["Si", 0.6696, 0.3335, 0.602], ["Si", 0.8377, 0.6701, 0.6118], ["Si", 0.839, 0.1679, 0.6122], ["C", 0.1668, 0.6663, 0.5968], ["C", 0.3341, 0.0023, 0.5958], ["C", 0.1675, 0.1654, 0.5969], ["C", 0.3372, 0.5001, 0.5967], ["C", 0.5016, 0.8357, 0.5965], ["C", 0.5016, 0.334, 0.5969], ["C", 0.6692, 0.6689, 0.5979], ["C", 0.8327, 0.0005, 0.5972], ["C", 0.6705, 0.1664, 0.5968], ["C", 0.8378, 0.502, 0.5977], ["C", 0.0011, 0.8322, 0.596], ["C", 0.0032, 0.335, 0.5977], ["Si", 0.1665, 0.6662, 0.5546], ["Si", 0.3327, 0.0, 0.5543], ["Si", 0.1664, 0.166, 0.5548], ["Si", 0.334, 0.5001, 0.5547], ["Si", 0.5003, 0.8335, 0.5545], ["Si", 0.4992, 0.3334, 0.5538], ["Si", 0.6671, 0.6679, 0.5552], ["Si", 0.8331, 0.0, 0.5549], ["Si", 0.6675, 0.1658, 0.5538], ["Si", 0.8352, 0.5013, 0.554], ["Si", 0.0, 0.8334, 0.5544], ["Si", 0.001, 0.3337, 0.5551], ["C", 0.1667, 0.5, 0.5406], ["C", 0.3333, 0.8333, 0.5406], ["C", 0.1667, 1.0, 0.5406], ["C", 0.3333, 0.3333, 0.5406], ["C", 0.5, 0.6667, 0.5406], ["C", 0.5, 0.1667, 0.5406], ["C", 0.6667, 0.5, 0.5406], ["C", 0.8333, 0.8333, 0.5406], ["C", 0.6667, 1.0, 0.5406], ["C", 0.8333, 0.3333, 0.5406], ["C", 0.0, 0.6667, 0.5406], ["C", 0.0, 0.1667, 0.5406], ["Si", 0.1667, 0.5, 0.4984], ["Si", 0.3333, 0.8333, 0.4984], ["Si", 0.1667, 1.0, 0.4984], ["Si", 0.3333, 0.3333, 0.4984], ["Si", 0.5, 0.6667, 0.4984], ["Si", 0.5, 0.1667, 0.4984], ["Si", 0.6667, 0.5, 0.4984], ["Si", 0.8333, 0.8333, 0.4984], ["Si", 0.6667, 1.0, 0.4984], ["Si", 0.8333, 0.3333, 0.4984], ["Si", 0.0, 0.6667, 0.4984], ["Si", 0.0, 0.1667, 0.4984], ["C", 0.1667, 0.6667, 0.4843], ["C", 0.3333, 0.0, 0.4843], ["C", 0.1667, 0.1667, 0.4843], ["C", 0.3333, 0.5, 0.4843], ["C", 0.5, 0.8333, 0.4843], ["C", 0.5, 0.3333, 0.4843], ["C", 0.6667, 0.6667, 0.4843], ["C", 0.8333, 0.0, 0.4843], ["C", 0.6667, 0.1667, 0.4843], ["C", 0.8333, 0.5, 0.4843], ["C", 0.0, 0.8333, 0.4843], ["C", 0.0, 0.3333, 0.4843], ["Si", 0.1667, 0.6667, 0.4423], ["Si", 0.3333, 0.0, 0.4423], ["Si", 0.1667, 0.1667, 0.4423], ["Si", 0.3333, 0.5, 0.4423], ["Si", 0.5, 0.8333, 0.4423], ["Si", 0.5, 0.3333, 0.4423], ["Si", 0.6667, 0.6667, 0.4423], ["Si", 0.8333, 0.0, 0.4423], ["Si", 0.6667, 0.1667, 0.4423], ["Si", 0.8333, 0.5, 0.4423], ["Si", 0.0, 0.8333, 0.4423], ["Si", 0.0, 0.3333, 0.4423], ["C", 1.0, 0.5, 0.4284], ["C", 0.1667, 0.8333, 0.4284], ["C", 0.0, 0.0, 0.4284], ["C", 0.1667, 0.3333, 0.4284], ["C", 0.3333, 0.6667, 0.4284], ["C", 0.3333, 0.1667, 0.4284], ["C", 0.5, 0.5, 0.4284], ["C", 0.6667, 0.8333, 0.4284], ["C", 0.5, 1.0, 0.4284], ["C", 0.6667, 0.3333, 0.4284], ["C", 0.8333, 0.6667, 0.4284], ["C", 0.8333, 0.1667, 0.4284], ["Si", 1.0, 0.5, 0.3862], ["Si", 0.1667, 0.8333, 0.3862], ["Si", 0.0, 0.0, 0.3862], ["Si", 0.1667, 0.3333, 0.3862], ["Si", 0.3333, 0.6667, 0.3862], ["Si", 0.3333, 0.1667, 0.3862], ["Si", 0.5, 0.5, 0.3862], ["Si", 0.6667, 0.8333, 0.3862], ["Si", 0.5, 1.0, 0.3862], ["Si", 0.6667, 0.3333, 0.3862], ["Si", 0.8333, 0.6667, 0.3862], ["Si", 0.8333, 0.1667, 0.3862], ["C", 0.1667, 0.6667, 0.3721], ["C", 0.3333, 0.0, 0.3721], ["C", 0.1667, 0.1667, 0.3721], ["C", 0.3333, 0.5, 0.3721], ["C", 0.5, 0.8333, 0.3721], ["C", 0.5, 0.3333, 0.3721], ["C", 0.6667, 0.6667, 0.3721], ["C", 0.8333, 0.0, 0.3721], ["C", 0.6667, 0.1667, 0.3721], ["C", 0.8333, 0.5, 0.3721], ["C", 0.0, 0.8333, 0.3721], ["C", 0.0, 0.3333, 0.3721], ["H", 0.1667, 0.6667, 0.3483], ["H", 0.3333, 0.0, 0.3483], ["H", 0.1667, 0.1667, 0.3483], ["H", 0.3333, 0.5, 0.3483], ["H", 0.5, 0.8333, 0.3483], ["H", 0.5, 0.3333, 0.3483], ["H", 0.6667, 0.6667, 0.3483], ["H", 0.8333, 0.0, 0.3483], ["H", 0.6667, 0.1667, 0.3483], ["H", 0.8333, 0.5, 0.3483], ["H", 0.0, 0.8333, 0.3483], ["H", 0.0, 0.3333, 0.3483], ["Si", 0.9937, 0.498, 0.0004], ["Si", 0.164, 0.8353, 0.0082], ["Si", 0.9981, 0.0065, 0.9996], ["Si", 0.1624, 0.3367, 0.9993], ["Si", 0.3327, 0.6711, 0.9998], ["Si", 0.3285, 0.1697, 0.9994], ["Si", 0.4947, 0.5013, 0.9961], ["Si", 0.6638, 0.8349, 0.9995], ["Si", 0.4994, 0.0066, 0.0007], ["Si", 0.6648, 0.3383, 0.0004], ["Si", 0.8313, 0.6701, 0.9992], ["Si", 0.8277, 0.1664, 0.9955], ["C", 0.1639, 0.6672, 0.0141], ["C", 0.3307, 0.0035, 0.0145], ["C", 0.1644, 0.1705, 0.0139], ["C", 0.3314, 0.5035, 0.013], ["C", 0.498, 0.8372, 0.0138], ["C", 0.4954, 0.3357, 0.0131], ["C", 0.6628, 0.6664, 0.0127], ["C", 0.8302, 0.0016, 0.0132], ["C", 0.6657, 0.1707, 0.0137], ["C", 0.8319, 0.5047, 0.0143], ["C", 0.9977, 0.8372, 0.0139], ["C", 0.9949, 0.3326, 0.0134], ["Si", 0.1663, 0.6658, 0.0569], ["Si", 0.3337, 0.0015, 0.0571], ["Si", 0.1663, 0.1681, 0.0559], ["Si", 0.3337, 0.5005, 0.0554], ["Si", 0.5005, 0.834, 0.0559], ["Si", 0.499, 0.3344, 0.0554], ["Si", 0.6653, 0.6657, 0.0552], ["Si", 0.8327, 0.0011, 0.0553], ["Si", 0.6676, 0.1675, 0.0556], ["Si", 0.8326, 0.5003, 0.0561], ["Si", 0.9987, 0.834, 0.0569], ["Si", 0.9982, 0.332, 0.0554], ["C", 0.1667, 0.5, 0.07], ["C", 0.3333, 0.8333, 0.07], ["C", 0.1667, 1.0, 0.07], ["C", 0.3333, 0.3333, 0.07], ["C", 0.5, 0.6667, 0.07], ["C", 0.5, 0.1667, 0.07], ["C", 0.6667, 0.5, 0.07], ["C", 0.8333, 0.8333, 0.07], ["C", 0.6667, 1.0, 0.07], ["C", 0.8333, 0.3333, 0.07], ["C", 0.0, 0.6667, 0.07], ["C", 0.0, 0.1667, 0.07], ["Si", 0.1667, 0.5, 0.1122], ["Si", 0.3333, 0.8333, 0.1122], ["Si", 0.1667, 1.0, 0.1122], ["Si", 0.3333, 0.3333, 0.1122], ["Si", 0.5, 0.6667, 0.1122], ["Si", 0.5, 0.1667, 0.1122], ["Si", 0.6667, 0.5, 0.1122], ["Si", 0.8333, 0.8333, 0.1122], ["Si", 0.6667, 1.0, 0.1122], ["Si", 0.8333, 0.3333, 0.1122], ["Si", 0.0, 0.6667, 0.1122], ["Si", 0.0, 0.1667, 0.1122], ["C", 0.1667, 0.6667, 0.1262], ["C", 0.3333, 0.0, 0.1262], ["C", 0.1667, 0.1667, 0.1262], ["C", 0.3333, 0.5, 0.1262], ["C", 0.5, 0.8333, 0.1262], ["C", 0.5, 0.3333, 0.1262], ["C", 0.6667, 0.6667, 0.1262], ["C", 0.8333, 0.0, 0.1262], ["C", 0.6667, 0.1667, 0.1262], ["C", 0.8333, 0.5, 0.1262], ["C", 0.0, 0.8333, 0.1262], ["C", 0.0, 0.3333, 0.1262], ["Si", 0.1667, 0.6667, 0.1683], ["Si", 0.3333, 0.0, 0.1683], ["Si", 0.1667, 0.1667, 0.1683], ["Si", 0.3333, 0.5, 0.1683], ["Si", 0.5, 0.8333, 0.1683], ["Si", 0.5, 0.3333, 0.1683], ["Si", 0.6667, 0.6667, 0.1683], ["Si", 0.8333, 0.0, 0.1683], ["Si", 0.6667, 0.1667, 0.1683], ["Si", 0.8333, 0.5, 0.1683], ["Si", 0.0, 0.8333, 0.1683], ["Si", 0.0, 0.3333, 0.1683], ["C", 1.0, 0.5, 0.1822], ["C", 0.1667, 0.8333, 0.1822], ["C", 0.0, 0.0, 0.1822], ["C", 0.1667, 0.3333, 0.1822], ["C", 0.3333, 0.6667, 0.1822], ["C", 0.3333, 0.1667, 0.1822], ["C", 0.5, 0.5, 0.1822], ["C", 0.6667, 0.8333, 0.1822], ["C", 0.5, 1.0, 0.1822], ["C", 0.6667, 0.3333, 0.1822], ["C", 0.8333, 0.6667, 0.1822], ["C", 0.8333, 0.1667, 0.1822], ["Si", 1.0, 0.5, 0.2244], ["Si", 0.1667, 0.8333, 0.2244], ["Si", 0.0, 0.0, 0.2244], ["Si", 0.1667, 0.3333, 0.2244], ["Si", 0.3333, 0.6667, 0.2244], ["Si", 0.3333, 0.1667, 0.2244], ["Si", 0.5, 0.5, 0.2244], ["Si", 0.6667, 0.8333, 0.2244], ["Si", 0.5, 1.0, 0.2244], ["Si", 0.6667, 0.3333, 0.2244], ["Si", 0.8333, 0.6667, 0.2244], ["Si", 0.8333, 0.1667, 0.2244], ["C", 0.1667, 0.6667, 0.2384], ["C", 0.3333, 0.0, 0.2384], ["C", 0.1667, 0.1667, 0.2384], ["C", 0.3333, 0.5, 0.2384], ["C", 0.5, 0.8333, 0.2384], ["C", 0.5, 0.3333, 0.2384], ["C", 0.6667, 0.6667, 0.2384], ["C", 0.8333, 0.0, 0.2384], ["C", 0.6667, 0.1667, 0.2384], ["C", 0.8333, 0.5, 0.2384], ["C", 0.0, 0.8333, 0.2384], ["C", 0.0, 0.3333, 0.2384], ["H", 0.1667, 0.6667, 0.2623], ["H", 0.3333, 0.0, 0.2623], ["H", 0.1667, 0.1667, 0.2623], ["H", 0.3333, 0.5, 0.2623], ["H", 0.5, 0.8333, 0.2623], ["H", 0.5, 0.3333, 0.2623], ["H", 0.6667, 0.6667, 0.2623], ["H", 0.8333, 0.0, 0.2623], ["H", 0.6667, 0.1667, 0.2623], ["H", 0.8333, 0.5, 0.2623], ["H", 0.0, 0.8333, 0.2623], ["H", 0.0, 0.3333, 0.2623], ["Lu", 0.518, 0.8502, 0.7415], ["O", 0.8459, 0.6661, 0.6478], ["O", 0.2108, 0.3888, 0.8097], ["Y", 0.6122, 0.5786, 0.7411], ["O", 0.0474, 0.5988, 0.9085], ["O", 0.4478, 0.9742, 0.7667], ["Y", 0.2957, 0.8824, 0.8032], ["Y", 0.5049, 0.3211, 0.6843], ["O", 0.4202, 0.6205, 0.7586], ["Lu", 0.8782, 0.5415, 0.6872], ["O", 0.669, 0.3528, 0.9645], ["O", 0.8713, 0.5925, 0.7977], ["O", 0.4826, 0.4982, 0.9597], ["O", 0.026, 0.9942, 0.9063], ["O", 0.3984, 0.1768, 0.8057], ["O", 0.0029, 0.2786, 0.7234], ["O", 0.4351, 0.8598, 0.7006], ["O", 0.71, 0.3176, 0.9065], ["O", 0.9101, 0.1758, 0.855], ["O", 0.6148, 0.7503, 0.7091], ["Lu", 0.0529, 0.9616, 0.8628], ["O", 0.2008, 0.2169, 0.7544], ["O", 0.8412, 0.1707, 0.6488], ["O", 0.3257, 0.6795, 0.9634], ["O", 0.2188, 0.5348, 0.6975], ["Lu", 0.808, 0.7852, 0.8003], ["Y", 0.1596, 0.9989, 0.6778], ["Y", 0.7395, 0.1474, 0.8899], ["O", 0.1987, 0.1751, 0.8497], ["Lu", 0.0015, 0.4986, 0.8035], ["O", 0.914, 0.5087, 0.7329], ["Y", 0.8251, 0.8504, 0.9318], ["O", 0.4847, 0.014, 0.9649], ["O", 0.5862, 0.331, 0.7502], ["Lu", 0.7778, 0.0932, 0.8161], ["O", 0.396, 0.2655, 0.9045], ["Lu", 0.1812, 0.1688, 0.801], ["O", 0.6157, 0.3657, 0.847], ["Lu", 0.1634, 0.5182, 0.9342], ["O", 0.2211, 0.9142, 0.853], ["O", 0.4905, 0.0296, 0.9029], ["Lu", 0.236, 0.7353, 0.6799], ["O", 0.1755, 0.3321, 0.6474], ["Lu", 0.1283, 0.3395, 0.8571], ["O", 0.5016, 0.0149, 0.6457], ["Lu", 0.5127, 0.1939, 0.9342], ["Y", 0.6446, 0.0389, 0.6797], ["O", 0.8461, 0.6876, 0.9631], ["O", 0.8167, 0.1573, 0.96], ["O", 0.7117, 0.2876, 0.6905], ["O", 0.9878, 0.9787, 0.6463], ["Lu", 0.443, 0.6076, 0.6792], ["Y", 0.4547, 0.4987, 0.9108], ["Y", 0.3654, 0.1247, 0.7525], ["Y", 0.4213, 0.5972, 0.8077], ["O", 0.6861, 0.9154, 0.9024], ["O", 0.712, 0.6167, 0.9073], ["Lu", 0.7998, 0.7979, 0.6796], ["Y", 0.1942, 0.7033, 0.8719], ["O", 0.9972, 0.5036, 0.9644], ["O", 0.3219, 0.1605, 0.963], ["O", 0.6041, 0.5654, 0.7949], ["O", 0.4096, 0.4348, 0.7106], ["O", 0.6602, 0.8363, 0.6492], ["O", 0.9384, 0.0403, 0.7949], ["O", 0.6541, 0.8305, 0.9631], ["Y", 0.7746, 0.2817, 0.7392], ["O", 0.0044, 0.5024, 0.6499], ["O", 0.1603, 0.3384, 0.9629], ["O", 0.352, 0.1187, 0.7054], ["O", 0.341, 0.1757, 0.6474], ["O", 0.8318, 0.7778, 0.7533], ["O", 0.1786, 0.844, 0.6461], ["Y", 0.9452, 0.0576, 0.7427], ["O", 0.1585, 0.6766, 0.7795], ["Y", 0.5487, 0.8232, 0.8608], ["O", 0.8658, 0.784, 0.8462], ["Lu", 0.7033, 0.5803, 0.8613], ["O", 0.0028, 0.0079, 0.9635], ["O", 0.153, 0.9436, 0.7767], ["Y", 0.4987, 0.864, 0.934], ["O", 0.5117, 0.591, 0.86], ["O", 0.7219, 0.046, 0.7309], ["O", 0.8075, 0.286, 0.7908], ["Lu", 0.0136, 0.7265, 0.7524], ["Lu", 0.2364, 0.4227, 0.7373], ["O", 0.7026, 0.5624, 0.6976], ["Y", 0.4272, 0.1638, 0.86], ["O", 0.3619, 0.687, 0.9012], ["Lu", 0.1712, 0.1799, 0.9329], ["O", 0.0695, 0.7611, 0.7026], ["O", 0.505, 0.4925, 0.648], ["O", 0.9715, 0.9714, 0.7032], ["O", 0.612, 0.0607, 0.8481], ["O", 0.0671, 0.5044, 0.8475], ["Lu", 0.031, 0.3388, 0.6763], ["O", 0.6477, 0.8464, 0.8143], ["Y", 0.8367, 0.5137, 0.9322], ["Y", 0.6387, 0.3753, 0.7991], ["O", 0.2022, 0.3751, 0.9038], ["O", 0.3384, 0.6717, 0.6456], ["O", 0.3534, 0.7424, 0.8334]]}, "structure_after_r2scan": {"lattice_angstrom": [[9.228, 5.328, 0.0], [-9.228, 5.328, 0.0], [0.0, 0.0, 44.884]], "sites_fractional": [["Si", 0.005, 0.4986, 0.6123], ["Si", 0.1701, 0.8334, 0.61], ["Si", 0.9986, 0.9946, 0.6111], ["Si", 0.1714, 0.3302, 0.6113], ["Si", 0.3364, 0.6651, 0.6098], ["Si", 0.3325, 0.1634, 0.611], ["Si", 0.5031, 0.4997, 0.6117], ["Si", 0.6666, 0.8334, 0.6125], ["Si", 0.4977, 0.9987, 0.6107], ["Si", 0.6688, 0.3313, 0.6026], ["Si", 0.8381, 0.6673, 0.6118], ["Si", 0.8386, 0.1652, 0.612], ["C", 0.1676, 0.6644, 0.5969], ["C", 0.3348, 0.0003, 0.5959], ["C", 0.1667, 0.1631, 0.5968], ["C", 0.3368, 0.4978, 0.5966], ["C", 0.5021, 0.8338, 0.5967], ["C", 0.5012, 0.3321, 0.5968], ["C", 0.6696, 0.6671, 0.598], ["C", 0.833, 0.9982, 0.5973], ["C", 0.67, 0.1647, 0.5969], ["C", 0.8373, 0.4994, 0.5975], ["C", 0.0018, 0.8306, 0.5962], ["C", 0.0031, 0.3327, 0.5976], ["Si", 0.1667, 0.6658, 0.5548], ["Si", 0.3328, 0.9996, 0.5544], ["Si", 0.1661, 0.1653, 0.5549], ["Si", 0.334, 0.4997, 0.5548], ["Si", 0.5004, 0.8333, 0.5548], ["Si", 0.4993, 0.333, 0.5538], ["Si", 0.6672, 0.6678, 0.5554], ["Si", 0.8333, 0.9995, 0.5551], ["Si", 0.6673, 0.1656, 0.5539], ["Si", 0.8349, 0.5007, 0.554], ["Si", 0.0001, 0.8332, 0.5547], ["Si", 0.001, 0.3332, 0.5552], ["C", 0.1667, 0.5, 0.5406], ["C", 0.3333, 0.8333, 0.5406], ["C", 0.1667, 1.0, 0.5406], ["C", 0.3333, 0.3333, 0.5406], ["C", 0.5, 0.6667, 0.5406], ["C", 0.5, 0.1667, 0.5406], ["C", 0.6667, 0.5, 0.5406], ["C", 0.8333, 0.8333, 0.5406], ["C", 0.6667, 1.0, 0.5406], ["C", 0.8333, 0.3333, 0.5406], ["C", 0.0, 0.6667, 0.5406], ["C", 0.0, 0.1667, 0.5406], ["Si", 0.1667, 0.5, 0.4984], ["Si", 0.3333, 0.8333, 0.4984], ["Si", 0.1667, 1.0, 0.4984], ["Si", 0.3333, 0.3333, 0.4984], ["Si", 0.5, 0.6667, 0.4984], ["Si", 0.5, 0.1667, 0.4984], ["Si", 0.6667, 0.5, 0.4984], ["Si", 0.8333, 0.8333, 0.4984], ["Si", 0.6667, 1.0, 0.4984], ["Si", 0.8333, 0.3333, 0.4984], ["Si", 0.0, 0.6667, 0.4984], ["Si", 0.0, 0.1667, 0.4984], ["C", 0.1667, 0.6667, 0.4843], ["C", 0.3333, 0.0, 0.4843], ["C", 0.1667, 0.1667, 0.4843], ["C", 0.3333, 0.5, 0.4843], ["C", 0.5, 0.8333, 0.4843], ["C", 0.5, 0.3333, 0.4843], ["C", 0.6667, 0.6667, 0.4843], ["C", 0.8333, 0.0, 0.4843], ["C", 0.6667, 0.1667, 0.4843], ["C", 0.8333, 0.5, 0.4843], ["C", 0.0, 0.8333, 0.4843], ["C", 0.0, 0.3333, 0.4843], ["Si", 0.1667, 0.6667, 0.4423], ["Si", 0.3333, 0.0, 0.4423], ["Si", 0.1667, 0.1667, 0.4423], ["Si", 0.3333, 0.5, 0.4423], ["Si", 0.5, 0.8333, 0.4423], ["Si", 0.5, 0.3333, 0.4423], ["Si", 0.6667, 0.6667, 0.4423], ["Si", 0.8333, 0.0, 0.4423], ["Si", 0.6667, 0.1667, 0.4423], ["Si", 0.8333, 0.5, 0.4423], ["Si", 0.0, 0.8333, 0.4423], ["Si", 0.0, 0.3333, 0.4423], ["C", 1.0, 0.5, 0.4284], ["C", 0.1667, 0.8333, 0.4284], ["C", 0.0, 0.0, 0.4284], ["C", 0.1667, 0.3333, 0.4284], ["C", 0.3333, 0.6667, 0.4284], ["C", 0.3333, 0.1667, 0.4284], ["C", 0.5, 0.5, 0.4284], ["C", 0.6667, 0.8333, 0.4284], ["C", 0.5, 1.0, 0.4284], ["C", 0.6667, 0.3333, 0.4284], ["C", 0.8333, 0.6667, 0.4284], ["C", 0.8333, 0.1667, 0.4284], ["Si", 1.0, 0.5, 0.3862], ["Si", 0.1667, 0.8333, 0.3862], ["Si", 0.0, 0.0, 0.3862], ["Si", 0.1667, 0.3333, 0.3862], ["Si", 0.3333, 0.6667, 0.3862], ["Si", 0.3333, 0.1667, 0.3862], ["Si", 0.5, 0.5, 0.3862], ["Si", 0.6667, 0.8333, 0.3862], ["Si", 0.5, 1.0, 0.3862], ["Si", 0.6667, 0.3333, 0.3862], ["Si", 0.8333, 0.6667, 0.3862], ["Si", 0.8333, 0.1667, 0.3862], ["C", 0.1667, 0.6667, 0.3721], ["C", 0.3333, 0.0, 0.3721], ["C", 0.1667, 0.1667, 0.3721], ["C", 0.3333, 0.5, 0.3721], ["C", 0.5, 0.8333, 0.3721], ["C", 0.5, 0.3333, 0.3721], ["C", 0.6667, 0.6667, 0.3721], ["C", 0.8333, 0.0, 0.3721], ["C", 0.6667, 0.1667, 0.3721], ["C", 0.8333, 0.5, 0.3721], ["C", 0.0, 0.8333, 0.3721], ["C", 0.0, 0.3333, 0.3721], ["H", 0.1667, 0.6667, 0.3483], ["H", 0.3333, 0.0, 0.3483], ["H", 0.1667, 0.1667, 0.3483], ["H", 0.3333, 0.5, 0.3483], ["H", 0.5, 0.8333, 0.3483], ["H", 0.5, 0.3333, 0.3483], ["H", 0.6667, 0.6667, 0.3483], ["H", 0.8333, 0.0, 0.3483], ["H", 0.6667, 0.1667, 0.3483], ["H", 0.8333, 0.5, 0.3483], ["H", 0.0, 0.8333, 0.3483], ["H", 0.0, 0.3333, 0.3483], ["Si", 0.9951, 0.4964, 0.0006], ["Si", 0.1643, 0.8339, 0.0081], ["Si", 0.9977, 0.0039, 0.9997], ["Si", 0.1625, 0.334, 0.9996], ["Si", 0.3329, 0.6698, 0.9999], ["Si", 0.3293, 0.1678, 0.9998], ["Si", 0.4951, 0.4998, 0.9959], ["Si", 0.6648, 0.8336, 0.9995], ["Si", 0.4996, 0.0041, 0.0005], ["Si", 0.6652, 0.3365, 0.0004], ["Si", 0.8321, 0.6676, 0.9992], ["Si", 0.8282, 0.1653, 0.9958], ["C", 0.1643, 0.6662, 0.0143], ["C", 0.3314, 0.0016, 0.0145], ["C", 0.1646, 0.1682, 0.0139], ["C", 0.3316, 0.5019, 0.0129], ["C", 0.4989, 0.8357, 0.0137], ["C", 0.4963, 0.3347, 0.0131], ["C", 0.6636, 0.6652, 0.0125], ["C", 0.8306, 0.0003, 0.0133], ["C", 0.6654, 0.1691, 0.0137], ["C", 0.8325, 0.5026, 0.0142], ["C", 0.9978, 0.8353, 0.014], ["C", 0.9959, 0.3312, 0.0136], ["Si", 0.1663, 0.6657, 0.0569], ["Si", 0.3337, 0.0011, 0.057], ["Si", 0.1662, 0.1676, 0.0558], ["Si", 0.3338, 0.5003, 0.0552], ["Si", 0.5006, 0.8338, 0.0558], ["Si", 0.499, 0.3343, 0.0553], ["Si", 0.6654, 0.6653, 0.0551], ["Si", 0.8328, 0.0008, 0.0553], ["Si", 0.6674, 0.167, 0.0555], ["Si", 0.8326, 0.4999, 0.056], ["Si", 0.9988, 0.8336, 0.0568], ["Si", 0.9982, 0.3317, 0.0554], ["C", 0.1667, 0.5, 0.07], ["C", 0.3333, 0.8333, 0.07], ["C", 0.1667, 1.0, 0.07], ["C", 0.3333, 0.3333, 0.07], ["C", 0.5, 0.6667, 0.07], ["C", 0.5, 0.1667, 0.07], ["C", 0.6667, 0.5, 0.07], ["C", 0.8333, 0.8333, 0.07], ["C", 0.6667, 1.0, 0.07], ["C", 0.8333, 0.3333, 0.07], ["C", 0.0, 0.6667, 0.07], ["C", 0.0, 0.1667, 0.07], ["Si", 0.1667, 0.5, 0.1122], ["Si", 0.3333, 0.8333, 0.1122], ["Si", 0.1667, 1.0, 0.1122], ["Si", 0.3333, 0.3333, 0.1122], ["Si", 0.5, 0.6667, 0.1122], ["Si", 0.5, 0.1667, 0.1122], ["Si", 0.6667, 0.5, 0.1122], ["Si", 0.8333, 0.8333, 0.1122], ["Si", 0.6667, 1.0, 0.1122], ["Si", 0.8333, 0.3333, 0.1122], ["Si", 0.0, 0.6667, 0.1122], ["Si", 0.0, 0.1667, 0.1122], ["C", 0.1667, 0.6667, 0.1262], ["C", 0.3333, 0.0, 0.1262], ["C", 0.1667, 0.1667, 0.1262], ["C", 0.3333, 0.5, 0.1262], ["C", 0.5, 0.8333, 0.1262], ["C", 0.5, 0.3333, 0.1262], ["C", 0.6667, 0.6667, 0.1262], ["C", 0.8333, 0.0, 0.1262], ["C", 0.6667, 0.1667, 0.1262], ["C", 0.8333, 0.5, 0.1262], ["C", 0.0, 0.8333, 0.1262], ["C", 0.0, 0.3333, 0.1262], ["Si", 0.1667, 0.6667, 0.1683], ["Si", 0.3333, 0.0, 0.1683], ["Si", 0.1667, 0.1667, 0.1683], ["Si", 0.3333, 0.5, 0.1683], ["Si", 0.5, 0.8333, 0.1683], ["Si", 0.5, 0.3333, 0.1683], ["Si", 0.6667, 0.6667, 0.1683], ["Si", 0.8333, 0.0, 0.1683], ["Si", 0.6667, 0.1667, 0.1683], ["Si", 0.8333, 0.5, 0.1683], ["Si", 0.0, 0.8333, 0.1683], ["Si", 0.0, 0.3333, 0.1683], ["C", 1.0, 0.5, 0.1822], ["C", 0.1667, 0.8333, 0.1822], ["C", 0.0, 0.0, 0.1822], ["C", 0.1667, 0.3333, 0.1822], ["C", 0.3333, 0.6667, 0.1822], ["C", 0.3333, 0.1667, 0.1822], ["C", 0.5, 0.5, 0.1822], ["C", 0.6667, 0.8333, 0.1822], ["C", 0.5, 1.0, 0.1822], ["C", 0.6667, 0.3333, 0.1822], ["C", 0.8333, 0.6667, 0.1822], ["C", 0.8333, 0.1667, 0.1822], ["Si", 1.0, 0.5, 0.2244], ["Si", 0.1667, 0.8333, 0.2244], ["Si", 0.0, 0.0, 0.2244], ["Si", 0.1667, 0.3333, 0.2244], ["Si", 0.3333, 0.6667, 0.2244], ["Si", 0.3333, 0.1667, 0.2244], ["Si", 0.5, 0.5, 0.2244], ["Si", 0.6667, 0.8333, 0.2244], ["Si", 0.5, 1.0, 0.2244], ["Si", 0.6667, 0.3333, 0.2244], ["Si", 0.8333, 0.6667, 0.2244], ["Si", 0.8333, 0.1667, 0.2244], ["C", 0.1667, 0.6667, 0.2384], ["C", 0.3333, 0.0, 0.2384], ["C", 0.1667, 0.1667, 0.2384], ["C", 0.3333, 0.5, 0.2384], ["C", 0.5, 0.8333, 0.2384], ["C", 0.5, 0.3333, 0.2384], ["C", 0.6667, 0.6667, 0.2384], ["C", 0.8333, 0.0, 0.2384], ["C", 0.6667, 0.1667, 0.2384], ["C", 0.8333, 0.5, 0.2384], ["C", 0.0, 0.8333, 0.2384], ["C", 0.0, 0.3333, 0.2384], ["H", 0.1667, 0.6667, 0.2623], ["H", 0.3333, 0.0, 0.2623], ["H", 0.1667, 0.1667, 0.2623], ["H", 0.3333, 0.5, 0.2623], ["H", 0.5, 0.8333, 0.2623], ["H", 0.5, 0.3333, 0.2623], ["H", 0.6667, 0.6667, 0.2623], ["H", 0.8333, 0.0, 0.2623], ["H", 0.6667, 0.1667, 0.2623], ["H", 0.8333, 0.5, 0.2623], ["H", 0.0, 0.8333, 0.2623], ["H", 0.0, 0.3333, 0.2623], ["Lu", 0.5265, 0.8347, 0.7435], ["O", 0.8465, 0.6592, 0.6478], ["O", 0.2156, 0.3615, 0.8108], ["Y", 0.6102, 0.553, 0.7416], ["O", 0.056, 0.5919, 0.9082], ["O", 0.4358, 0.9479, 0.7654], ["Y", 0.2951, 0.8688, 0.8045], ["Y", 0.5025, 0.311, 0.6826], ["O", 0.41, 0.6006, 0.7584], ["Lu", 0.8763, 0.5291, 0.6871], ["O", 0.6696, 0.3502, 0.9644], ["O", 0.8328, 0.5575, 0.8202], ["O", 0.4838, 0.4968, 0.9595], ["O", 0.0274, 0.979, 0.9064], ["O", 0.3869, 0.1422, 0.8056], ["O", 0.003, 0.267, 0.7224], ["O", 0.4431, 0.8388, 0.7007], ["O", 0.7143, 0.3105, 0.9065], ["O", 0.9058, 0.1659, 0.8528], ["O", 0.6231, 0.7371, 0.7111], ["Lu", 0.0308, 0.9301, 0.8633], ["O", 0.1986, 0.2023, 0.7539], ["O", 0.8396, 0.166, 0.6486], ["O", 0.3262, 0.6781, 0.9634], ["O", 0.2176, 0.5268, 0.6975], ["Lu", 0.793, 0.76, 0.801], ["Y", 0.1599, 0.9907, 0.6773], ["Y", 0.73, 0.1354, 0.8866], ["O", 0.1824, 0.1401, 0.8499], ["Lu", 0.9779, 0.4859, 0.81], ["O", 0.9132, 0.5008, 0.7332], ["Y", 0.8249, 0.8398, 0.9323], ["O", 0.4856, 0.0084, 0.9644], ["O", 0.584, 0.3123, 0.7515], ["Lu", 0.7769, 0.0766, 0.8134], ["O", 0.3865, 0.2504, 0.9057], ["Lu", 0.1766, 0.1429, 0.8007], ["O", 0.5819, 0.327, 0.8498], ["Lu", 0.1669, 0.5089, 0.9352], ["O", 0.2012, 0.8815, 0.8526], ["O", 0.4809, 0.0233, 0.9015], ["Lu", 0.2416, 0.7295, 0.6795], ["O", 0.1744, 0.3265, 0.6473], ["Lu", 0.1271, 0.3164, 0.8573], ["O", 0.5028, 0.0116, 0.6463], ["Lu", 0.5143, 0.1883, 0.9349], ["Y", 0.6458, 0.0307, 0.68], ["O", 0.8478, 0.6816, 0.963], ["O", 0.8181, 0.1579, 0.9604], ["O", 0.7172, 0.2798, 0.6906], ["O", 0.9879, 0.976, 0.6468], ["Lu", 0.4455, 0.6036, 0.6804], ["Y", 0.4556, 0.4906, 0.9103], ["Y", 0.3637, 0.1041, 0.7515], ["Y", 0.4124, 0.5741, 0.8079], ["O", 0.6872, 0.9118, 0.9019], ["O", 0.7141, 0.6061, 0.9068], ["Lu", 0.799, 0.7862, 0.6797], ["Y", 0.2133, 0.6918, 0.8727], ["O", 0.0019, 0.5015, 0.9646], ["O", 0.3242, 0.1571, 0.9634], ["O", 0.593, 0.5363, 0.7936], ["O", 0.4073, 0.42, 0.7098], ["O", 0.662, 0.833, 0.6498], ["O", 0.9356, 0.0177, 0.7937], ["O", 0.6568, 0.8289, 0.9629], ["Y", 0.7744, 0.2742, 0.7399], ["O", 0.0041, 0.4971, 0.6496], ["O", 0.161, 0.3317, 0.9632], ["O", 0.3563, 0.1053, 0.7041], ["O", 0.3377, 0.1701, 0.6471], ["O", 0.8328, 0.7326, 0.7558], ["O", 0.1812, 0.8393, 0.6461], ["Y", 0.9494, 0.053, 0.7424], ["O", 0.125, 0.6608, 0.7848], ["Y", 0.5791, 0.8035, 0.8586], ["O", 0.8123, 0.7895, 0.8495], ["Lu", 0.7029, 0.5517, 0.8605], ["O", 0.0008, 0.0016, 0.9635], ["O", 0.1558, 0.9326, 0.7745], ["Y", 0.5016, 0.8578, 0.9336], ["O", 0.5076, 0.5647, 0.8582], ["O", 0.7249, 0.0379, 0.7322], ["O", 0.8006, 0.2755, 0.7918], ["Lu", 0.027, 0.7266, 0.7493], ["Lu", 0.236, 0.4085, 0.7367], ["O", 0.6982, 0.5451, 0.6967], ["Y", 0.3973, 0.1339, 0.864], ["O", 0.3749, 0.6692, 0.9027], ["Lu", 0.1696, 0.1702, 0.9334], ["O", 0.073, 0.7519, 0.7014], ["O", 0.5048, 0.4899, 0.648], ["O", 0.9712, 0.9504, 0.705], ["O", 0.6136, 0.0284, 0.8457], ["O", 0.0838, 0.4912, 0.8489], ["Lu", 0.0297, 0.333, 0.6757], ["O", 0.6366, 0.8274, 0.8052], ["Y", 0.8421, 0.5067, 0.9322], ["Y", 0.615, 0.3404, 0.8023], ["O", 0.1969, 0.3594, 0.9038], ["O", 0.3406, 0.6646, 0.6457], ["O", 0.3666, 0.7316, 0.8337]]}, "definitions": "The barrier for holes is the channel's valence edge less the insulator's, and that for electrons is the insulator's conduction edge less the channel's. By our own rule, the glass's valence edge passes over one filled level for every 20 anions, which in oxides usually puts it 0.2 to 0.7 eV under the highest, and with nitrogen can put it further. Its conduction edge passes over up to as many empty levels that are spread over fewer than ten atoms.", "run_times": ["r²SCAN and HSE06 on the channel's crystal (8 atoms): 8 s on 16 vCPUs (Intel Xeon).", "melt, quench and vibrations of the glass with PET-MAD, 6 runs (100 atoms): 643 to 2,662 s each on 4 vCPUs (AMD EPYC, Intel Xeon).", "r²SCAN relaxation of the glass in the DFT code, 6 runs (100 atoms): 148 to 822 s each on 16 vCPUs (AMD EPYC, Intel Xeon).", "levels of the glass in the DFT code, once with HSE06 and twice with dielectric-dependent PBE0, 6 runs (100 atoms): 433 to 948 s each on 16 vCPUs (AMD EPYC, Intel Xeon).", "melt and quench of the insulator on the channel with PET-MAD, 10 runs (270 atoms): 954 to 1,884 s each on 16 vCPUs (AMD EPYC).", "r²SCAN relaxation of the stack in the DFT code, 10 runs (366 atoms): 256 to 1,182 s each on 16 vCPUs (AMD EPYC, Intel Xeon)."]}